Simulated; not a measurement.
{"defect": "Al in place of Si", "place": "1.9 Å into the amorphous SiO₂ from interface 2, the N face, (000-1), of Al₀.₂₅Ga₀.₇₅N under SiO₂", "stack": "SiO₂ on the polar faces of Al₀.₂₅Ga₀.₇₅N", "series": ["Al on the Si site of amorphous SiO₂ in a stack of SiO₂ on the polar faces of Al₀.₂₅Ga₀.₇₅N, by its depth at interface 2, the N face, (000-1), of Al₀.₂₅Ga₀.₇₅N under SiO₂"], "model": "The clean cell has 266 atoms and is 11.5 × 11.5 Å in the plane. It repeats 12 Å of Al₀.₂₅Ga₀.₇₅N and 13 Å of amorphous SiO₂, with no vacuum. In the plane the Al₀.₂₅Ga₀.₇₅N has r²SCAN's lattice constant of GaN (a = 3.184 Å). About a quarter of each plane's cations are Al, at random, but its band edges are an ordered alloy's. The film is one small, fully bonded network of about 2.3 g/cm³, which stands in for the glass. Interface 1 has nine Ga–O and three Al–O bonds to the film. Interface 2 has seven N–Si and four N–Ga bonds to the film, with four Ga atoms in the film beside it. Both faces' bonding was chosen by counting electrons, to fill every bond and to offset the crystal's polarisation. The cell has one threefold Al atom and three threefold O atoms. The cell began with the bonds of a model of SiO₂ on the polar faces of GaN. That is one of 48 networks that were annealed by switching bonds under a model of springs, with six H atoms on chosen sorts of site. The learned potential PET-MAD relaxed the lowest, and r²SCAN chose among eight for a low energy, a clean gap, a small field in the channel and a usual density. The cell was aged until 47 anneals and pushes with PET-MAD proposed nothing that r²SCAN put 0.01 eV lower. r²SCAN then relaxed its atoms and its period. A real interface has many local structures, and this is only one.", "method": "Plane-wave PAW DFT in our DFT code, with waves that fade out about a cutoff of 510 eV and end at 561, the one k-point (¼, ¼, ¼) and 0.01 eV of Gaussian smearing. The meta-GGA r²SCAN and the screened hybrid HSE06 each relaxed all the atoms, at a fixed lattice. The learned potential PET-MAD, which knows no charge, relaxed 50 starts near this site and proposed 17 forms. Rough neutral single points, and then the relaxed states' orbitals, suggested which charges could be stable with the Fermi level between about -0.9 and 5.3 eV on HSE06's scale below. No charge past ±4 was tried, nor past ±2 in a cell that differs from the clean one only by an O atom or an added H. r²SCAN relaxed the likeliest forms, and some that were built by rule, with the charge +3, +2, +1, 0 or −1. In each charge that it held, it also relaxed any new form among the lowest two that another learned potential found from those forms and 32 or more distortions. That search had two rounds, whose starts and forms are counted together, repeats included. The second had more and other distortions, and handed up to twice as many forms to r²SCAN. HSE06 relaxed the lowest of them and further starts, with the charge +1, 0 or −1. Each charge's lowest state was then solved again, in every functional, with a free spin and a search for lower electronic states. A charge counts only if it stays at the defect. Its periodic images are removed by this study's own solution of Komsa and Pasquarello's model, with a Gaussian charge and a fitted dipole between layers of calculated permittivity, lined up at the far atoms. As a check, HSE06 relaxed each state again in a cell of twice the area, without that search. A layer's band edges are calculated apart, in the same functional on a k-mesh, and lined up by the potential at its inner atoms. They are the bulk material's, and lack a thin layer's confinement, though a monolayer's are those of the lone sheet. A crystal's have r²SCAN's shift from spin–orbit coupling, which nothing else has, and a glass's lie in the tails of its bands. No energy has vibrations or temperature.", "known_errors": "Against 10 measured levels of dangling bonds at Si and SiC under SiO₂, HSE06 was 0.58 eV off on average (28% of the gap). That failed our check, as it did no better between like cases than predicting no change. On Si its +1/0 levels were on average 0.31 eV too low (28%), and its 0/−1 levels 0.13 eV too high (12%). On SiC those of a C adatom over a second-layer C, which may not be the measured centre, were 2.01 eV too high (62%). On the hollow site, which was tried afterwards, its +1/0 level was 0.43 eV too low (13%), and its 0/−1 level 0.92 eV too high (28%). Against 46 measured levels of main-group defects in bulk crystals, placed in the middle of such stacks' channels, HSE06 gave a value for 43, and was 0.13 eV off on average (7% of the gap). That missed our marks, but beat predicting no change between like cases. Against 24 measured levels of transition metals placed likewise, HSE06 was 0.18 eV off on average (13% of the gap). That passed our check. Against 9 measured levels in insulators, which are less surely assigned, HSE06 gave a value for 7, and was 0.54 eV off on average (8% of the insulator's calculated gap), mostly too low. That missed our marks, but beat predicting no change between like cases. Against 36 measured valence offsets at insulators, HSE06 was 0.73 eV off on average (36% of their size), mostly too low. That missed our marks, but beat predicting no change between like cases. HSE06's isotropic hyperfine couplings were a median of 22% from 9 measured ones. That missed our marks, but beat predicting no change between like cases. This stack's HSE06 barrier for holes from Al₀.₂₅Ga₀.₇₅N into amorphous SiO₂, at its (0001) face, is 2.27 eV (70%) under one laboratory's measurement. A 4×4 k-mesh moved r²SCAN's formation energies of seven defects by up to 0.03 eV (about 1%) in a stack on Si that is 12 Å wide, and a Si vacancy's by 0.18 eV (about 5%) in one of 11 Å. The search for forms had one round unless the method says two, and it can miss a lower one, above all in a glass. After one round, a harder search put some charge over 0.1 eV lower in r²SCAN in 18 of 70 random defects, by 0.55 eV on average (19% of those formation energies) and up to 1.3. After two, a third round did so in 8 of 50 others, by 0.47 eV on average (23% of those formation energies) and up to 1.0. A state with fewer than two unpaired electrons had our DFT code's light search for lower electronic states, and its standard one lowered none of 180 such states. In 139 defects, VASP's r²SCAN levels on the same structures differed by 0.02 eV on average (0.8% of the first layer's HSE06 gap).", "notes": ["In HSE06 these atoms have left their sites in the clean stack, by up to 1.7 Å: in charge +1, O164. The energies and levels of such a charge include that rearrangement.", "In HSE06's charge +1 the stack's own anions have bonded to each other (N6–O164), which takes two holes. A level that makes such a bond may be the stack's own, and the search reaches it beside only some defects.", "The defect may have further levels in its own layer's wider gap, since a charge whose orbital lies in the bands of Al₀.₂₅Ga₀.₇₅N can't be kept on it here."], "conventions": "Edges, levels and orbitals count from each functional's own valence edge of Al₀.₂₅Ga₀.₇₅N, where that layer comes nearest to the defect. A formation energy has the Fermi level there, and exchanges atoms with fcc Al and Si. A solid element has its r²SCAN structure, a dense k-mesh, and no spin unless it's Cr, Mn, Fe, Co or Ni. A hybrid's energy for a metal is a doubtful zero, as the program often warned there of an unstable state, and its search lowered Co and Ni by 0.1 to 0.3 eV an atom. Atoms keep their numbers in the clean stack. The near atoms' places count from the defect's centre, with z across the layers. Each is at its periodic image nearest that, so a bond may cross the cell's edge. An IAO charge is an atom's charge in our DFT code's intrinsic atomic orbitals. A distortion includes any shift of whole layers against each other, which so small a cell can exaggerate.", "the_site_in_the_clean_stack_in_HSE06": {"atoms": [{"atom": "Si179", "bonds_angstrom": ["O 1.592", "O 1.638", "O 1.641", "N 1.893"], "bond_angles_degrees": [96.0, 98.4, 107.5, 108.7, 111.8, 130.7], "iao_charge": 1.71}]}, "band_edges_eV": {"HSE06": {"Al₀.₂₅Ga₀.₇₅N": {"valence": 0.0, "conduction": 3.72}, "amorphous SiO₂": {"valence": -0.85, "conduction": 6.62}}, "HISS": {"Al₀.₂₅Ga₀.₇₅N": {"valence": 0.0, "conduction": 4.6}, "amorphous SiO₂": {"valence": -1.07, "conduction": 7.47}}, "TASK": {"Al₀.₂₅Ga₀.₇₅N": {"valence": 0.0, "conduction": 3.68}, "amorphous SiO₂": {"valence": -0.69, "conduction": 7.81}}, "r²SCAN": {"Al₀.₂₅Ga₀.₇₅N": {"valence": 0.0, "conduction": 2.9}, "amorphous SiO₂": {"valence": -0.57, "conduction": 5.79}}, "G₀W₀ from HSE06, in the bulk crystal, on HSE06's scale, with no like correction to the defect's levels": {"known_error": "G₀W₀'s edges aren't shown to be better than the hybrids'. It has no vertex terms or vibrations, its gap of Si is 1.41 eV, or 26% over the 1.12 measured at room temperature, and a start from r²SCAN made seven crystals' gaps 6 to 15% narrower.", "Al₀.₂₅Ga₀.₇₅N": {"valence": -0.83, "conduction": 3.65}}}, "lowest held charges as the Fermi level rises through the gap of Al₀.₂₅Ga₀.₇₅N": {"HSE06": ["+1", "0", "−1"], "HISS": ["+1", "0", "−1"], "TASK": ["+1", "0", "−1"], "r²SCAN": ["+1", "0", "−1"]}, "charge_transition_levels": [{"charges": "+1/0", "eV": {"HSE06": 1.09, "HISS": 1.22, "TASK": 0.07, "r²SCAN": 0.26}, "against Al₀.₂₅Ga₀.₇₅N": {"in the gap": ["HSE06", "HISS", "TASK", "r²SCAN"]}, "in_HSE06": {"both_charges_can_be_the_lowest": true, "mass_weighted_distortion_angstrom_root_u": 10.7, "note": "The two charges differ in their bonds, so the distortion and any relaxation energy include that rebonding, which may have a barrier.", "from the edges of Al₀.₂₅Ga₀.₇₅N, eV": {"over_valence": 1.09, "under_conduction": 2.63}, "from the edges of amorphous SiO₂, eV": {"over_valence": 1.94, "under_conduction": 5.53}, "eV in a cell of twice the area": 1.14}}, {"charges": "0/−1", "eV": {"HSE06": 1.31, "HISS": 1.81, "TASK": 0.9, "r²SCAN": 0.81}, "against Al₀.₂₅Ga₀.₇₅N": {"in the gap": ["HSE06", "HISS", "TASK", "r²SCAN"]}, "in_HSE06": {"both_charges_can_be_the_lowest": true, "mass_weighted_distortion_angstrom_root_u": 8.0, "note": "The two charges differ in their bonds, so the distortion and any relaxation energy include that rebonding, which may have a barrier.", "from the edges of Al₀.₂₅Ga₀.₇₅N, eV": {"over_valence": 1.31, "under_conduction": 2.41}, "from the edges of amorphous SiO₂, eV": {"over_valence": 2.16, "under_conduction": 5.31}, "at the fixed atoms of charge 0": {"vertical_level_eV": 2.4, "relaxation_energy_eV": 1.1}, "at the fixed atoms of charge −1": {"vertical_level_eV": 0.24, "relaxation_energy_eV": 1.06}, "eV in a cell of twice the area": 1.33}}], "U = E(q+1) + E(q−1) − 2E(q), in eV, by q": {"0": {"HSE06": 0.22, "HISS": 0.59, "TASK": 0.83, "r²SCAN": 0.54}}, "charge_states": [{"charge": "+1", "formation_energy_eV": {"HSE06": 0.24, "HISS": -0.1, "r²SCAN": 0.88}, "in_HSE06": {"net_spin_moment_mu_B": 0, "atoms": [{"atom": "Al267", "bonds_angstrom": {"O249": 1.674, "O216": 1.753, "O164": 1.803, "O160": 1.897, "O246": 2.076}, "iao_charge": 1.36}, {"atom": "Ga161", "bonds_angstrom": {"O163": 1.753, "O162": 1.753, "N3": 1.884}, "bond_angles_degrees": [111.4, 116.9, 118.8], "iao_charge": 1.18, "iao_charge_in_the_clean_stack": 1.14}, {"atom": "O164", "bonds_angstrom": {"N6": 1.47, "Al267": 1.803}, "bond_angles_degrees": [111.3], "iao_charge": -0.59, "iao_charge_in_the_clean_stack": -0.88}], "new_bonds_angstrom": {"N6–O164": 1.47, "O160–Al267": 1.9, "O164–Al267": 1.8, "O216–Al267": 1.75, "O246–Al267": 2.08, "O249–Al267": 1.67}, "broken_bonds_angstrom": {"Ga161–O164": 2.94}, "largest_move_of_a_host_atom_angstrom": {"within 5 Å": 1.69, "beyond": 0.53}, "included_correction_for_periodic_images_eV": 0.11, "near_atoms_angstrom": {"Al267": [0.76, 0.37, 0.11], "O164": [-0.34, -0.32, 1.37], "O249": [0.54, 0.07, -1.52], "O216": [0.25, 2.0, 0.5], "O246": [1.75, -1.43, 0.47], "O160": [2.62, 0.67, 0.33], "N6": [0.1, 0.07, 2.72], "Si183": [0.03, 0.92, -2.74], "O162": [-0.3, -3.06, 0.14], "O212": [-1.21, 1.89, -2.31], "Si209": [1.14, -2.91, 0.81], "Si206": [3.2, -0.76, 0.86], "Ga161": [-1.89, -2.75, 0.8], "Si205": [-0.5, 3.33, 0.91], "H174": [-2.92, 0.98, 1.72], "O210": [-0.58, -0.17, -3.75], "Ga157": [2.81, 2.5, 0.62], "N3": [-2.04, -2.27, 2.62], "O163": [-3.08, -3.87, 0.18]}}, "change of HSE06's formation energy in a cell of twice the area, eV": -0.04, "higher_forms_without_the_electronic_search": {"r²SCAN": [{"eV_higher": 0.64, "net_spin_moment_mu_B": 0, "new_bonds_angstrom": {"O164–Al267": 1.74, "O216–Al267": 1.76, "O246–Al267": 1.96, "O249–Al267": 1.7}}, {"eV_higher": 2.23, "net_spin_moment_mu_B": 0, "new_bonds_angstrom": {"N6–O246": 1.56, "N6–Al267": 2.0, "Al22–O216": 1.94, "O164–Al267": 1.69, "O216–Al267": 1.78, "O249–Al267": 1.7}, "broken_bonds_angstrom": {"N6–Al22": 3.05}}]}}, {"charge": "0", "formation_energy_eV": {"HSE06": 1.33, "HISS": 1.12, "r²SCAN": 1.14}, "in_HSE06": {"net_spin_moment_mu_B": 1, "atoms": [{"atom": "Al267", "bonds_angstrom": {"O249": 1.688, "O164": 1.704, "O216": 1.761, "O246": 1.998}, "bond_angles_degrees": [94.8, 103.9, 107.4, 107.7, 120.6, 123.1], "iao_charge": 1.35}, {"atom": "N6", "bonds_angstrom": {"Al22": 1.864, "Ga24": 1.924, "Ga21": 1.926}, "bond_angles_degrees": [115.8, 117.7, 118.3], "iao_charge": -0.65, "iao_charge_in_the_clean_stack": -0.93}], "new_bonds_angstrom": {"O164–Al267": 1.7, "O216–Al267": 1.76, "O246–Al267": 2.0, "O249–Al267": 1.69}, "largest_move_of_a_host_atom_angstrom": {"within 5 Å": 0.92, "beyond": 0.44}, "hirshfeld_spins": {"N6": 0.7}, "hyperfine_couplings_MHz": [{"atom": "N6", "isotope": "N-14", "isotropic": 31.2, "principal_values": [-7.2, -6.6, 107.5]}, {"atom": "O216", "isotope": "O-17", "isotropic": -19.6, "principal_values": [-35.4, -11.8, -11.5]}, {"atom": "Al22", "isotope": "Al-27", "isotropic": -30.7, "principal_values": [-31.9, -31.2, -29.0]}, {"atom": "N36", "isotope": "N-14", "isotropic": 4.5, "principal_values": [1.9, 2.0, 9.5]}], "localised_orbitals": [{"eV": 2.18, "spin": "down", "filling": 0.0, "share_on_the_near_atoms": 0.74, "largest_shares": {"N6": 0.65}}], "included_correction_for_periodic_images_eV": 0.0, "near_atoms_angstrom": {"Al267": [0.0, 0.0, 0.0], "O249": [0.74, 0.22, -1.5], "O164": [-1.48, -0.82, 0.19], "O216": [-0.18, 1.58, 0.75], "O246": [1.36, -1.3, 0.67], "Si183": [0.13, 0.97, -2.74], "O160": [2.88, 0.58, 0.2], "N6": [0.15, 0.06, 2.98], "Ga161": [-1.89, -2.49, 0.65], "Si206": [3.0, -0.82, 0.88], "O212": [-1.03, 2.03, -2.32], "Si209": [1.06, -2.96, 0.91], "Si205": [-0.62, 3.11, 0.99], "H174": [-2.9, 0.9, 1.72], "O162": [-0.34, -3.45, 0.4], "O210": [-0.6, -0.16, -3.63], "Ga157": [2.83, 2.33, 0.56], "Al22": [-1.16, 1.35, 3.29], "Ga21": [-0.32, -1.78, 3.32], "Ga24": [1.96, 0.61, 3.28]}}, "change of HSE06's formation energy in a cell of twice the area, eV": 0.01, "higher_forms_without_the_electronic_search": {"HSE06": [{"eV_higher": 0.26, "net_spin_moment_mu_B": 1, "new_bonds_angstrom": {"N6–Al267": 2.12, "O160–Al267": 2.24, "O164–Al267": 1.9, "O216–Al267": 1.76, "O246–Al267": 2.02, "O249–Al267": 1.75}}], "r²SCAN": [{"eV_higher": 0.19, "net_spin_moment_mu_B": 1, "new_bonds_angstrom": {"N6–Al267": 2.09, "O164–Al267": 1.81, "O216–Al267": 1.76, "O246–Al267": 2.03, "O249–Al267": 1.78}}]}}, {"charge": "−1", "formation_energy_eV": {"HSE06": 2.63, "HISS": 2.94, "r²SCAN": 1.95}, "in_HSE06": {"net_spin_moment_mu_B": 0, "atoms": [{"atom": "Al267", "bonds_angstrom": {"O164": 1.715, "O249": 1.744, "O216": 1.774, "N6": 2.113}, "bond_angles_degrees": [86.2, 97.3, 104.7, 106.0, 113.5, 137.8], "iao_charge": 1.28}], "new_bonds_angstrom": {"N6–Al267": 2.11, "O164–Al267": 1.72, "O216–Al267": 1.77, "O249–Al267": 1.74}, "largest_move_of_a_host_atom_angstrom": {"within 5 Å": 0.23, "beyond": 0.14}, "included_correction_for_periodic_images_eV": 0.14, "near_atoms_angstrom": {"Al267": [-0.24, 0.15, 0.44], "O249": [0.64, 0.56, -1.01], "O164": [-1.6, -0.86, 0.16], "O216": [-0.93, 1.76, 0.74], "O246": [1.49, -1.42, 0.58], "N6": [0.11, 0.08, 2.53], "Si183": [0.17, 1.05, -2.42], "O160": [3.02, 0.56, 0.2], "Ga161": [-1.9, -2.53, 0.65], "Si206": [3.01, -0.84, 0.86], "O210": [-0.53, -0.2, -3.21], "Si209": [1.09, -3.0, 0.87], "O212": [-0.98, 2.19, -2.29], "O162": [-0.34, -3.46, 0.39], "H174": [-2.97, 0.93, 1.71], "Si205": [-0.79, 3.31, 1.03], "Ga157": [2.87, 2.3, 0.52]}}, "change of HSE06's formation energy in a cell of twice the area, eV": 0.04, "higher_forms_without_the_electronic_search": {"r²SCAN": [{"eV_higher": 1.55, "net_spin_moment_mu_B": 0, "new_bonds_angstrom": {"N6–Al267": 2.08, "Ga29–O164": 1.9, "O160–Al267": 1.98, "O216–Al267": 1.74, "O246–Al267": 2.0, "O249–Al267": 1.73}, "broken_bonds_angstrom": {"Ga29–N44": 2.91}}]}}], "to_add_to_HSE06's_formation_energies_eV": {"with Si from amorphous SiO₂ that is in equilibrium with the element O": -8.58}, "charges_tried_and_not_held": {"r²SCAN": {"+3": "a hole lay in the stack's own filled states, wholly or in part", "+2": "a hole lay in the stack's own filled states, wholly or in part"}}, "agreement_of_the_functionals": {"formation_energies_of_one_sign": "2 of 3"}, "run_times": ["r²SCAN relaxation in our DFT code (266 atoms): 43 s on 16 vCPUs (AMD EPYC).", "search of the defect's forms with the learned potential PET-MAD, 2 runs (266 atoms): 245 to 247 s each on 16 vCPUs (Intel Xeon).", "r²SCAN single point with a search for lower states in our DFT code (266 atoms): 146 s on 16 vCPUs (AMD EPYC).", "r²SCAN rough single points on the proposed forms in our DFT code, 3 runs (266 atoms): 51 to 178 s each on 16 vCPUs (AMD EPYC 9755).", "r²SCAN relaxation in our DFT code, 18 runs (266 atoms): 11 to 39 s each on one H100.", "relaxations with a learned potential, and not DFT, 6 runs (266 atoms): 6 to 13 s each on one shared H100.", "r²SCAN single point with a search for lower states in our DFT code, 3 runs (266 atoms): 13 to 16 s each on one H100.", "HSE06 relaxation in our DFT code, 8 runs (266 to 532 atoms): 17 to 83 s each on one H100.", "HSE06 single point with a search for lower states in our DFT code (266 atoms): 35 s on one H200.", "HSE06 single point with a search for lower states in our DFT code, 5 runs (266 atoms): 37 to 70 s each on one H100.", "HISS single point with a search for lower states in our DFT code, 4 runs (266 atoms): 52 to 73 s each on one H100.", "TASK single point with a search for lower states in our DFT code, 3 runs (266 atoms): 13 to 16 s each on one H100.", "TASK single point with a search for lower states in our DFT code (266 atoms): 122 s on 16 vCPUs (AMD EPYC).", "HSE06 relaxation in our DFT code (532 atoms): 41 s on one H200."]}